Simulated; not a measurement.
{"formula": "Ce5Fe2B6", "space_group": "R-3m", "property": "electric field gradients and quadrupole couplings", "method": {"name": "r²SCAN", "program": "dft", "known_error": "In our tests on 74 crystals, none a known magnet or with a U, 83 quadrupole couplings lay typically 10% from the measured ones, but small ones can be far off, and in four salts with nearly degenerate d orbitals Fe's Mössbauer splittings were mostly 1.6 to 3 times too large."}, "notes": ["The gradients are for atoms at rest. Vzz is the tensor's principal value of largest size. A coupling is the size of eQVzz/h, for the isotope's tabulated quadrupole moment Q (Stone, IAEA, INDC(NDS)-0833, 2021). A site's number counts its element's sites in the structure's order.", "Spin–orbit coupling is left out, which can move the gradients at and beside Ce. In our tests it moved some heavy elements' by next to nothing, and Bi's in Bi₂Se₃ by over half.", "The remaining notes are on the crystal's structure and ground state.", "r²SCAN leaves the 4f electron of trivalent Ce at the Fermi level, which can make an insulator a metal. A partly filled 4f shell has several states in r²SCAN, and a calculation can end in one that is up to 0.1 eV per atom above the lowest.", "r²SCAN can give a metal moments that are too large, or that the real one lacks, and can choose the wrong order."], "caution": "Some of these results are doubtful; see the notes after them.", "values": {"sites": {"Ce1": {"Vzz_1e21_V_per_m2": null}, "Ce2": {"Vzz_1e21_V_per_m2": null}, "Ce3": {"Vzz_1e21_V_per_m2": null}, "Fe": {"Vzz_1e21_V_per_m2": 1.54, "asymmetry": 0.0}, "B": {"Vzz_1e21_V_per_m2": 0.49, "asymmetry": 0.11, "Vzz_axis": "along c", "isotope": "11B", "quadrupole_coupling_size_MHz": 0.484, "highest_NQR_line_MHz": 0.243}}}, "structure": {"cell": {"a": 5.317, "c": 24.791}, "sites": [["Ce", "3a", 0, 0, 0], ["Ce", "6c", 0, 0, 0.2507], ["Ce", "6c", 0, 0, 0.4165], ["Fe", "6c", 0, 0, 0.1185], ["B", "18g", 0.3321, 0, 0.5]], "relaxed_in": "r²SCAN", "starting_structure": "a calculated one from the Materials Project"}, "ground_state": {"method": "r²SCAN", "program": "dft", "energy_above_hull_meV_per_atom": 0, "magnetic_order": "ferrimagnetic", "kind_of_order_is_decided_in_this_method": false}, "notes_on_the_results": {"notes": ["In 10²¹ V/m², Vzz comes out as −7.42 (asymmetry 0.00) at Ce1, −21.7 (asymmetry 0.00) at Ce2 and −22.3 (asymmetry 0.00) at Ce3. That isn't given as a value, since the f shell may be partly filled, and this calculation can't be relied on for which of its orbitals are filled.", "Among the atoms of B, Vzz lies along 6 different directions.", "By Löwdin's projections, B's p orbital along the axis of Vzz holds 0.84 electrons, and the two across it 0.85 each on average. These counts move charge from anions to cations, so they compare only between sites with like neighbours, and to about 0.03 electron. In our tests an imbalance of under 0.2 electron followed the gradient poorly.", "At Fe, a coarser mesh of k-points may change the gradient by up to a quarter, or by 0.04 × 10²¹ V/m² where it is small.", "The gradients are those of the magnetic state, whose order, uneven filling of the orbitals or slight distortion can give a site a gradient or an asymmetry that the structure's symmetry forbids. Where it makes a site's atoms differ, the largest is given. Vzz runs from −21.7 to −19.0 at Ce2, from −22.3 to −19.1 at Ce3 and from +1.16 to +1.54 at Fe. An NQR line leaves out the hyperfine field of that order, which would split it.", "The remaining notes are on the crystal's structure and ground state.", "The magnetic order is undecided, since most of the net moment is that of Ce spins, alone or in chains or layers, on which the other spins' couplings largely cancel, and no order was obtained that differs only in that these alternate.", "In its magnetic order, a distortion shifts atoms by up to 0.02 Å, which is averaged out in the structure that is given."]}, "run_times": {"this_property": ["r²SCAN single point with electric field gradients, 2 runs (13 atoms, spin-polarised): 2.5 min (500 k-points) and 4.6 min (1,323 k-points) on 16 vCPUs (AMD EPYC).", "r²SCAN single point (13 atoms, 500 k-points, spin-polarised): 3.0 min on 16 vCPUs (AMD EPYC).", "Together these used 2.7 vCPU-hours."]}}